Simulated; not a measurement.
{"formula": "Hf2Nb2Au", "space_group": "I4/mmm", "property": "relaxed structure and formation energy", "method": {"name": "r²SCAN", "program": "our DFT code", "known_error": "On alloys and other crystals with few anions or none in our tests, it missed measured formation enthalpies by 0.05 eV per atom and volumes by 1.5% on average. Its competing phases and elements may have used any of our builds. Put on one zero, their energies agreed within 0.13 meV per atom in nine of ten, but about one magnetic run in fifty ended in another state."}, "notes": ["A learned potential took the relaxation's first steps, and DFT finished it. No distortion of lower symmetry was looked for, except any that an order of spins or orbitals brings, so the crystal may be unstable against one.", "The values with spin–orbit coupling rest on a further run, with no atom moved. All the others leave it out. In our tests on six compounds, our DFT code and VASP differed by 0.01 eV per atom on average in the coupling's effect on the formation energy.", "The hull is built from a list of measured and predicted phases of these elements, in the same method. Most of those were relaxed by a learned potential and then loosely by DFT, which in a few left the potential's cell as it was.", "In our tests the cohesive energies of 22 transition metals missed by 0.4 eV per atom on average, and a compound carries its elements' errors in proportion.", "The states at the Fermi level are averaged over about 0.1 eV.", "The formation energy is relative to hcp Hf, bcc Nb and fcc Au.", "Our list of phases has no other structure of this formula, so none was compared."], "structure": {"cell": {"a": 3.387, "c": 16.691}, "sites": [["Hf", "4e", 0, 0, 0.3977], ["Nb", "4e", 0, 0, 0.2047], ["Au", "2a", 0, 0, 0]], "relaxed_in": "r²SCAN", "before_relaxation": {"source": "a guess, made by putting other elements into another crystal's structure, and relaxing or resizing it with learned potentials", "space_group": "I4/mmm", "cell": {"a": 3.408, "c": 16.559}, "sites": [["Hf", "4e", 0, 0, 0.3982], ["Nb", "4e", 0, 0, 0.2044], ["Au", "2a", 0, 0, 0]]}}, "values": {"formation_energy_eV_per_atom": -0.274, "energy_above_hull_meV_per_atom": 3, "cohesive_energy_eV_per_atom": 6.08, "band_gap_eV": 0.0, "states_at_fermi_level_per_eV_per_atom": 0.74, "unenhanced_sommerfeld_coefficient_mJ_per_K2_per_mol_of_atoms": 1.74, "density_g_per_cm3": 12.83, "volume_Å3_per_atom": 19.15, "magnetic_order": "none", "formation_energy_with_spin_orbit_eV_per_atom": -0.291, "band_gap_with_spin_orbit_eV": 0.0, "states_at_fermi_level_with_spin_orbit_per_eV_per_atom": 0.75, "dimensions_of_bonding": 3, "is_polar": false, "nearest_neighbours_Å": {"Nb–Nb": 2.83, "Hf–Au": 2.94}, "neighbours": {"Hf": "4 Au at 2.94 Å, 5 Nb (4 at 2.94 and 1 at 3.22 Å) and 5 Hf (4 at 3.39 and 1 at 3.41 Å)", "Nb": "8 Nb (4 at 2.83 and 4 at 3.39 Å), 5 Hf (4 at 2.94 and 1 at 3.22 Å) and 1 Au at 3.42 Å", "Au": "8 Hf at 2.94 Å, 4 Au at 3.39 Å and 2 Nb at 3.42 Å"}, "lowest_mixture_of_other_formulas": [{"formula": "Hf2Au", "space_group": "I4/mmm", "share_of_atoms": 0.6, "formation_energy_eV_per_atom": -0.461, "structure_is_from": "the Materials Project"}, {"formula": "Nb", "share_of_atoms": 0.4}], "energy_above_that_mixture_meV_per_atom": 3}, "notes_on_the_results": {"notes": ["The relaxed crystal is itself among the listed phases, one built by analogy with a form of Hf₂Nb₂Rh.", "No lower state came from starting with parallel or opposed spins."]}, "run_times": {"relaxation_and_ground_state": ["The learned potential PET-MAD, first guess at the structure, which DFT may not use (5 atoms): 10 s on 4 vCPUs (AMD EPYC).", "Our DFT code, r²SCAN single point, 11 runs: from 7 s (5 atoms, 576 k-points, light settings) to 35 s (10 atoms, 256 k-points, spin-polarised, light settings) on 4 vCPUs (AMD EPYC), summing to 3.0 min.", "Our DFT code, r²SCAN single point (10 atoms, 288 k-points, spin-polarised, light settings): 17 s on 16 vCPUs (AMD EPYC).", "Our DFT code, r²SCAN relaxation (5 atoms, 512 k-points, 5 steps): 17 s on 4 vCPUs (AMD EPYC).", "Our DFT code, r²SCAN single point with band energies (5 atoms, 512 k-points, bands at 218 k-points): 14 s on 4 vCPUs (AMD EPYC).", "Our DFT code, r²SCAN single point with density of states (5 atoms, 243 k-points, 1,944-point k-mesh for the density of states): 13 s on 4 vCPUs (AMD EPYC).", "Our DFT code, r²SCAN+SOC single point with density of states (5 atoms, 243 k-points, 1,944-point k-mesh for the density of states): 15 s on 16 vCPUs (AMD EPYC).", "Together these used 24 vCPU-minutes."]}}